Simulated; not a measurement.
{"formula": "C15H17N3", "space_group": "P-1", "property": "relaxed structure and formation energy", "method": {"name": "r²SCAN+rVV10", "program": "dft", "known_error": "On molecular and organic crystals with hydrogen in our tests, none with a Hubbard U, it put 14 formation energies 0.1 eV per atom below their measured enthalpies, and made volumes 5% too small, on average. Its competing phases and elements may have used any of our builds. Put on one zero, their energies agreed within 0.13 meV per atom in nine of ten, but about one magnetic run in fifty ended in another state."}, "notes": ["The hull is built from a list of measured and predicted phases of these elements, in the same method. Most of those were relaxed by a learned potential and then loosely by DFT, which in a few left the potential's cell as it was.", "The formation energy leaves out zero-point energy, which matters with so much hydrogen, and in our tests those of compounds rich in N–H bonds lay 0.06 to 0.19 eV per atom below their measured enthalpies.", "The cohesive energy is relative to free atoms, and not to free molecules.", "An organic compound can lie far above the hull and still keep, since its bonds change only over high barriers.", "The groups are judged by their atoms' distances, and leave out bonds to metals.", "A label such as C1 counts that element's sites, in the structure's order.", "The formation energy is relative to graphite, H₂ molecules and N₂ molecules.", "Our list of phases has no other structure of this formula, so none was compared.", "In a crystal of molecules, the gap in r²SCAN+rVV10 was typically 35 to 45% narrower than by G₀W₀ in our tests."], "values": {"formation_energy_eV_per_atom": -0.008, "energy_above_hull_meV_per_atom": 191, "cohesive_energy_eV_per_atom": 4.86, "band_gap_eV": 2.65, "gap_is_direct": false, "least_direct_gap_eV": 2.7, "density_g_per_cm3": 1.3, "volume_Å3_per_atom": 8.73, "magnetic_order": "none", "covalent_groups_of_non_metals_per_formula_unit": {"C15H17N3": 1}, "dimensions_of_bonding": 0, "is_polar": false, "nearest_neighbours_Å": {"H–N": 1.02, "C–H": 1.08, "C–N": 1.3, "C–C": 1.39, "N–N": 1.43}, "neighbours": {"C1 and C3": "3 H at 1.09 to 1.10 Å and 1 N at 1.45 to 1.46 Å", "C2": "2 N at 1.30 and 1.37 Å and 1 C at 1.48 Å", "C4, C6, C8, C9, C10, C11, C12, C13, C14 and C15": "1 H at 1.08 to 1.09 Å and 2 C at 1.39 to 1.40 Å (C–C–C 119 to 121°)", "C5": "3 C (2 at 1.40 and 1 at 1.48 Å)", "C7": "2 C at 1.40 Å and 1 N at 1.40 Å", "H1, H2, H3, H4, H5, H6, H7, H9, H10, H11, H12, H13, H14, H15, H16 and H17": "1 C at 1.08 to 1.10 Å", "H8": "1 N at 1.02 Å, with 1 N to the side at 2.18 Å (N–H···N 103°)", "N1": "1 N at 1.43 Å and 2 C at 1.45 and 1.46 Å", "N2": "1 C at 1.30 Å and 1 N at 1.43 Å (C–N–N 113°)", "N3": "1 H at 1.02 Å and 2 C at 1.37 and 1.40 Å (C–N–C 128°)"}, "lowest_mixture_of_other_formulas": [{"formula": "C", "share_of_atoms": 0.371}, {"formula": "NH3", "space_group": "P2_13", "share_of_atoms": 0.343, "formation_energy_eV_per_atom": -0.365, "structure_is_from": "the Materials Project"}, {"formula": "CH4", "space_group": "I-43m", "share_of_atoms": 0.286, "formation_energy_eV_per_atom": -0.258, "structure_is_from": "the Materials Project"}], "energy_above_that_mixture_meV_per_atom": 191}, "structure": {"cell": {"a": 8.848, "b": 8.836, "c": 9.183, "alpha": 81.34, "beta": 74.65, "gamma": 61.95}, "sites": [["C", "2i", 0.0347, 0.2738, 0.4186], ["C", "2i", 0.0412, 0.2617, 0.0413], ["C", "2i", 0.1297, 0.8382, 0.661], ["C", "2i", 0.156, 0.314, 0.7695], ["C", "2i", 0.1761, 0.2075, 0.8993], ["C", "2i", 0.2009, 0.75, 0.135], ["C", "2i", 0.2217, 0.6059, 0.071], ["C", "2i", 0.2917, 0.2731, 0.6415], ["C", "2i", 0.3008, 0.7308, 0.2366], ["C", "2i", 0.334, 0.0579, 0.8978], ["C", "2i", 0.3414, 0.4426, 0.1112], ["C", "2i", 0.4208, 0.5682, 0.2766], ["C", "2i", 0.4396, 0.4247, 0.2137], ["C", "2i", 0.4486, 0.125, 0.6414], ["C", "2i", 0.4697, 0.0175, 0.7697], ["H", "2i", 0.0378, 0.9702, 0.6345], ["H", "2i", 0.0674, 0.6805, 0.4785], ["H", "2i", 0.0364, 0.4322, 0.7706], ["H", "2i", 0.0967, 0.3589, 0.3856], ["H", "2i", 0.1097, 0.8771, 0.1025], ["H", "2i", 0.1356, 0.1451, 0.4423], ["H", "2i", 0.1835, 0.841, 0.7541], ["H", "2i", 0.1974, 0.5604, 0.8646], ["H", "2i", 0.2369, 0.7873, 0.5621], ["H", "2i", 0.2758, 0.3591, 0.5429], ["H", "2i", 0.2862, 0.8446, 0.2817], ["H", "2i", 0.3502, 0.9764, 0.9989], ["H", "2i", 0.3553, 0.3315, 0.0618], ["H", "2i", 0.4058, 0.095, 0.2286], ["H", "2i", 0.445, 0.9064, 0.4583], ["H", "2i", 0.4681, 0.7029, 0.7559], ["H", "2i", 0.5001, 0.5538, 0.3548], ["N", "2i", 0.0438, 0.7264, 0.7018], ["N", "2i", 0.095, 0.2114, 0.1668], ["N", "2i", 0.1284, 0.6229, 0.9629]], "relaxed_in": "r²SCAN+rVV10", "before_relaxation": {"source": "a measured one from the Crystallography Open Database", "space_group": "P-1", "cell": {"a": 8.821, "b": 9.228, "c": 9.34, "alpha": 80.22, "beta": 75.04, "gamma": 62.59}, "sites": [["C", "2i", 0.0407, 0.2646, 0.4091], ["C", "2i", 0.0429, 0.263, 0.0386], ["C", "2i", 0.1211, 0.8473, 0.6675], ["C", "2i", 0.1588, 0.3187, 0.7715], ["C", "2i", 0.1751, 0.2132, 0.8986], ["C", "2i", 0.2065, 0.7396, 0.1343], ["C", "2i", 0.2207, 0.6044, 0.0748], ["C", "2i", 0.2896, 0.2769, 0.6453], ["C", "2i", 0.3078, 0.7176, 0.2341], ["C", "2i", 0.3246, 0.0656, 0.896], ["C", "2i", 0.3355, 0.4489, 0.1168], ["C", "2i", 0.4228, 0.5628, 0.2758], ["C", "2i", 0.4359, 0.4287, 0.2172], ["C", "2i", 0.4375, 0.1301, 0.6441], ["C", "2i", 0.4553, 0.0247, 0.7696], ["H", "2i", 0.0312, 0.9581, 0.6514], ["H", "2i", 0.0477, 0.7023, 0.4992], ["H", "2i", 0.0573, 0.4198, 0.7716], ["H", "2i", 0.0936, 0.341, 0.3804], ["H", "2i", 0.1274, 0.8466, 0.1064], ["H", "2i", 0.131, 0.1541, 0.4253], ["H", "2i", 0.1755, 0.8453, 0.7474], ["H", "2i", 0.185, 0.579, 0.8852], ["H", "2i", 0.21, 0.8143, 0.576], ["H", "2i", 0.2778, 0.3494, 0.5591], ["H", "2i", 0.2982, 0.81, 0.2745], ["H", "2i", 0.3369, 0.9923, 0.9817], ["H", "2i", 0.3454, 0.3562, 0.0769], ["H", "2i", 0.4425, 0.0759, 0.2309], ["H", "2i", 0.4731, 0.8985, 0.4429], ["H", "2i", 0.4855, 0.6782, 0.754], ["H", "2i", 0.4924, 0.5485, 0.3442], ["N", "2i", 0.0411, 0.7336, 0.709], ["N", "2i", 0.0977, 0.208, 0.1615], ["N", "2i", 0.1241, 0.6231, 0.9677]]}}, "measured": ["Measured at 155 K: a = 8.821 Å, b = 9.228 Å, c = 9.340 Å, α = 80.22°, β = 75.04° and γ = 62.59° (Crimmin et al., Dalton transactions, 2011; COD 7014903). The relaxed volume is 6.2% smaller. In the measured cell, the relaxed fractional coordinates put every atom but H within 0.12 Å of its measured place, and every H within 0.30 Å. A measured place of H is often rough, above all where it was found with X-rays, which hardly see H and put it too near the atom that it is bonded to."], "notes_on_the_results": {"notes": ["DFT reaches this structure both by itself and after a learned potential has taken the relaxation's first steps. No distortion of lower symmetry was looked for, except any that an order of spins or orbitals brings, so the crystal may be unstable against one.", "Its volume ends 6% smaller than in the measured structure from which it began. The calculation leaves out thermal and zero-point expansion.", "The strongest bonds, judged by their lengths, form separate C₁₅H₁₇N₃ groups, and the shortest contact between those is H–H at 2.21 Å. Between atoms other than H it is C–N at 3.30 Å.", "No moments survive from a start with parallel spins.", "The band gap is indirect, from a point near k = (−0.34, 0.22, 0.26) to a point near k = (0.3, 0.62, 0.24). The least direct gap lies at a point near k = (0.42, −0.08, 0.14). Here k is in the reciprocal axes of the conventional cell."]}, "run_times": {"relaxation_and_ground_state": ["The learned potential PET-MAD, first guess at the structure, which DFT may not use (70 atoms): 54 s on 4 vCPUs (AMD EPYC).", "r²SCAN+rVV10 single point, 2 runs (70 atoms, 18 k-points, spin-polarised): 20 to 31 s each on 16 vCPUs (Intel Xeon).", "r²SCAN+rVV10 relaxation, 5 runs (70 atoms): from 13 s (3×3×3 k-mesh, 2 steps) to 67 s (18 k-points, 15 steps) on 16 vCPUs (Intel Xeon), summing to 2.8 min.", "r²SCAN+rVV10 single point with band energies, 3 runs (70 atoms, 3×3×3 k-mesh): from 27 s (bands at 108 k-points) to 79 s (bands at 45 k-points) on 16 vCPUs (Intel Xeon), summing to 2.4 min.", "Together these used 1.7 vCPU-hours."]}}